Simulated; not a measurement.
{"formula": "LuAlO3", "space_group": "P6_3/mmc", "property": "relaxed structure and formation energy", "method": {"name": "r²SCAN", "program": "dft", "known_error": "On oxides and halides in our tests, it missed measured formation enthalpies by 0.07 eV per atom and volumes by 1% on average. Its competing phases and elements may have used any of our builds. Put on one zero, their energies agreed within 0.13 meV per atom in nine of ten, but about one magnetic run in fifty ended in another state."}, "notes": ["A learned potential took the relaxation's first steps, and DFT finished it. No distortion of lower symmetry was looked for, except any that an order of spins or orbitals brings, so the crystal may be unstable against one.", "The hull is built from a list of measured and predicted phases of these elements, in the same method. Most of those were relaxed by a learned potential and then loosely by DFT, which in a few left the potential's cell as it was.", "A label such as O1 counts that element's sites, in the structure's order.", "The formation energy is relative to hcp Lu (ferromagnetic in r²SCAN, unlike the real metal; the moments lower that metal by about 25 meV per Lu atom), fcc Al and O₂ molecules.", "The relaxed crystal is itself among the listed phases, one from the Materials Project.", "The gap in r²SCAN is typically 20 to 30% too narrow, by our tests."], "structure": {"cell": {"a": 3.369, "c": 11.483}, "sites": [["Lu", "2a", 0, 0, 0], ["Al", "2c", "1/3", "2/3", 0.25], ["O", "2b", 0, 0, 0.25], ["O", "4f", "1/3", "2/3", 0.0913]], "relaxed_in": "r²SCAN", "before_relaxation": {"source": "a calculated one from the Alexandria database", "space_group": "P6_3/mmc", "cell": {"a": 3.387, "c": 11.495}, "sites": [["Lu", "2a", 0, 0, 0], ["Al", "2c", "1/3", "2/3", 0.25], ["O", "2b", 0, 0, 0.25], ["O", "4f", "1/3", "2/3", 0.09]]}}, "values": {"formation_energy_eV_per_atom": -3.534, "energy_above_hull_meV_per_atom": 83, "cohesive_energy_eV_per_atom": 6.82, "band_gap_eV": 4.2, "gap_is_direct": false, "least_direct_gap_eV": 4.57, "density_g_per_cm3": 7.35, "volume_Å3_per_atom": 11.29, "magnetic_order": "none", "dimensions_of_bonding": 3, "is_polar": false, "nearest_neighbours_Å": {"Al–O": 1.82, "Lu–O": 2.21}, "neighbours": {"Lu": "6 O at 2.21 Å [LuO₆ octahedron, angles 81 to 99°; 2 more O at 2.87 Å]", "Al": "5 O (2 at 1.82 and 3 at 1.95 Å) [AlO₅ trigonal bipyramid]", "O1": "3 Al at 1.95 Å", "O2": "1 Al at 1.82 Å and 3 Lu at 2.21 Å"}, "shortest_distances_of_other_pairs_Å": {"Lu–Lu": 3.37, "Al–Al": 3.37, "Lu–Al": 3.47}, "lowest_mixture_of_other_formulas": [{"formula": "Lu3Al5O12", "space_group": "Ia-3d", "share_of_atoms": 0.8, "formation_energy_eV_per_atom": -3.556, "structure_is_from": "the Materials Project"}, {"formula": "Lu2O3", "space_group": "Ia-3", "share_of_atoms": 0.2, "formation_energy_eV_per_atom": -3.86, "structure_is_from": "the Materials Project"}], "energy_above_that_mixture_meV_per_atom": 83}, "measured": ["Measured on LuAlO3 (perovskite, Pnma): density 8.34 g/cm³ (single crystal).", "Measured on LuAlO3 (Pnma): density 8.4 g/cm³ (298 K, Ce-activated)."], "notes_on_the_results": {"notes": ["Through its 6 O, Lu shares edges with 6 Lu, and corners with 6 Al. Through its 5 O, Al shares corners with 6 Lu and 6 Al (Al–O–Al 120°).", "Another structure of this formula, one from the Materials Project in space group Pnma, lies 75 meV per atom below the crystal. That structure has a formation energy of −3.609 eV per atom and 9.9 Å³ per atom, and is listed with 20 atoms in its primitive cell. On its own mesh of k-points, that structure's gap is 6.8 eV in r²SCAN.", "No moments survive from a start with parallel spins.", "The band gap is indirect, from K to Γ. The least direct gap lies at Γ."]}, "run_times": {"relaxation_and_ground_state": ["The learned potential PET-MAD, first guess at the structure, which DFT may not use (10 atoms): 11 s on 4 vCPUs (Intel Xeon).", "r²SCAN single point, 2 runs (10 atoms): 7 s (98 k-points, spin-polarised) and 8 s (484 k-points) on 4 vCPUs (AMD EPYC).", "r²SCAN relaxation (10 atoms, 98 k-points, 5 steps): 8 s on 4 vCPUs (AMD EPYC).", "r²SCAN single point with band energies, 2 runs (10 atoms, 98 k-points): 6 s (bands at 6 k-points) and 9 s (bands at 58 k-points) on 4 vCPUs (AMD EPYC).", "Together these used 3.3 vCPU-minutes."]}}